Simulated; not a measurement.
{"material": "amorphous Si₀.₇Nb₀.₃O₂.₁₅ on monolayer MoS₂", "family": "amorphous insulators on monolayer channels", "design": {"channel": "MoS2", "host": "Si", "guest": "Nb", "share": 0.3, "nitrogen": 0}, "what": "one periodic stack of amorphous Si₀.₇Nb₀.₃O₂.₁₅ and monolayer MoS₂, with two interfaces", "formula": "Mo12Nb12H8O90S24Si28", "method": "A stack is periodic, with one perfect trigonal prismatic sheet of 12 formula units between the two faces of a film of the insulator. The film was melted and quenched alone by the learned potential PET-MAD, with every mass set to 25 u, and four hydrogens on each face, which extra anions balance (two H₂O in an oxide). Restraints kept it within 21 Å, the anions apart, and each hydrogen on an anion near its face. That potential, with D3's dispersion, laid the sheet on the film and set the stack's height. Then r²SCAN+rVV10 relaxed its atoms for up to about eight steps at Γ, and r²SCAN at one other k-point lined up the sheet and the film's middle by the potentials at their atoms. The insulator's edges are medians over 6 cells of the glass alone, which PET-MAD quenched and r²SCAN relaxed. They are from PBE0 with 1/ε∞ of exact exchange, in one snapshot of PET-MAD's zero-point and 300 K vibrations. The sheet is cut from the 2H crystal, as r²SCAN+rVV10 relaxes that. Its edges are the free sheet's in HSE06, each moved as spin–orbit coupling moves r²SCAN's. The code is our DFT code, but for the crystal, the spin–orbit shifts and the glass's ε∞, which are VASP's.", "check_against_measurements": {"summary": "This method failed its check, against 20 barriers for holes by photoemission on MoS₂ and WS₂ of one or more layers. A change of insulator was 1.31 eV off (root mean square), where 0.5 was allowed and predicting no change gives 1.28. The values were 1.0 eV off, and the worst, one each of TiO₂ and ZnO, 2.5 eV. Three changes of channel on silica were 0.95 eV off, against 0.57. Six conduction edges by internal photoemission were from 0.4 eV too low to 1.4 eV too high. These figures are from before hydrogen was tethered to the anions in the melt. The channel's gap, which the barrier for electrons subtracts, is unchecked, as are the density, the permittivity and the bonds.", "properties": {}}, "caveats": ["The barriers rest on the dipoles of the film's faces, which the potential and the assumed amount of hydrogen set, and the standard errors leave that out. The potential feels no long-range field, and nothing keeps a film unpolarised. So a stack's barriers are for the film's middle, between faces whose own can differ by 2 eV. An insulator that is grown on a sheet may meet it quite differently, and its screening of the sheet's gap isn't included.", "A stack has a gap if r²SCAN gives it over 0.3 eV at its one k-point. The others are averaged in, and the mean is unsound if they are the majority.", "By our own rule, a cell is partly crystallised if its cations' strongest Bragg peak is over half a perfect crystal's. Glassy ones have 0.15 to 0.4 of it, and some lie between.", "The hybrid's gaps of these glasses can miss those of real films by about 2 eV either way. Silica's is 9.9 eV against a measured 8.9 (Afanas'ev and Stesmans, 2000).", "The quick quench leaves defects in some films, such as molecules of water, or silicon with under four anions."], "against_photoemission": "This very pair wasn't compared. In the check's SiO₂ on monolayer MoS₂, the insulator's conduction edge over the channel's valence edge is 1.41 eV above one group's measured value. In the check's SiO₂ on multilayer MoS₂, the insulator's conduction edge over the channel's valence edge is 0.97 eV above one group's measured value. This design may miss by another amount.", "this_stack": {"electron_barrier_ev": 0.433, "hole_barrier_ev": 5.037, "r2scan_gap_at_one_k_point_ev": 0.643}, "mean_of_all_stacks": {"electron_barrier_ev": 1.332, "hole_barrier_ev": 4.138, "percent_with_a_gap": 87.5}, "partly_crystallised": false, "strongest_bragg_peak_of_the_cations": 0.293, "closest_pair_across_without_hydrogen": {"atoms": "S–O", "angstrom": 2.95}, "hydrogens_on_no_anion": 0, "oxygens_with_two_or_more_hydrogens": 2, "silicons_with_under_four_anions": 0, "quench_ps": 14.1, "structure_from_learned_potential": {"lattice_angstrom": [[11.0, 0.0, 0.0], [-5.5, 9.526, 0.0], [0.0, 0.0, 27.905]], "sites_fractional": [["Mo", 0.167, 0.647, 0.0542], ["S", 0.8332, 0.3134, 0.998], ["S", 0.8334, 0.3128, 0.1094], ["Mo", 0.3334, 0.9806, 0.0536], ["S", 0.0006, 0.6476, 0.9987], ["S", 0.0002, 0.6466, 0.1101], ["Mo", 0.1669, 0.1467, 0.0529], ["S", 0.8348, 0.8128, 0.9995], ["S", 0.8338, 0.814, 0.1102], ["Mo", 0.3342, 0.4806, 0.0532], ["S", 0.9994, 0.1463, 0.9977], ["S", 0.0016, 0.1478, 0.1092], ["Mo", 0.501, 0.8152, 0.0536], ["S", 0.167, 0.4813, 0.998], ["S", 0.1677, 0.48, 0.1093], ["Mo", 0.4999, 0.3123, 0.0531], ["S", 0.1663, 0.9793, 0.9979], ["S", 0.1684, 0.9828, 0.1094], ["Mo", 0.6677, 0.6471, 0.0543], ["S", 0.3342, 0.3143, 0.9969], ["S", 0.3332, 0.3125, 0.1082], ["Mo", 0.834, 0.9805, 0.0541], ["S", 0.5032, 0.6495, 0.9984], ["S", 0.5007, 0.6489, 0.109], ["Mo", 0.6664, 0.1465, 0.0536], ["S", 0.3325, 0.8132, 0.9983], ["S", 0.3341, 0.8149, 0.1095], ["Mo", 0.8337, 0.4797, 0.0541], ["S", 0.5, 0.1457, 0.9975], ["S", 0.5, 0.1471, 0.1092], ["Mo", 0.0013, 0.8142, 0.0546], ["S", 0.6682, 0.4807, 0.9983], ["S", 0.6656, 0.4788, 0.1096], ["Mo", 0.0004, 0.3134, 0.0535], ["S", 0.6679, 0.981, 0.9979], ["S", 0.667, 0.9813, 0.1096], ["Si", 0.9988, 0.7905, 0.5019], ["O", 0.5414, 0.2236, 0.4232], ["O", 0.7245, 0.423, 0.3206], ["Si", 0.2814, 0.6734, 0.421], ["O", 0.6024, 0.3661, 0.6004], ["O", 0.3864, 0.9843, 0.4783], ["O", 0.6299, 0.1352, 0.8748], ["O", 0.0233, 0.5836, 0.7939], ["Nb", 0.1153, 0.1875, 0.834], ["Nb", 0.6664, 0.2628, 0.6354], ["O", 0.7638, 0.3761, 0.482], ["O", 0.5026, 0.9261, 0.7359], ["Nb", 0.285, 0.4037, 0.4584], ["Si", 0.7777, 0.9157, 0.3669], ["O", 0.2894, 0.0315, 0.3968], ["O", 0.9278, 0.1219, 0.6287], ["O", 0.698, 0.5544, 0.4409], ["Si", 0.9242, 0.975, 0.6229], ["Si", 0.3984, 0.1984, 0.3967], ["O", 0.0967, 0.8166, 0.6431], ["Si", 0.1375, 0.9064, 0.5941], ["Si", 0.6884, 0.525, 0.6949], ["O", 0.0351, 0.4643, 0.3183], ["O", 0.2066, 0.7678, 0.4225], ["O", 0.0667, 0.0455, 0.8715], ["O", 0.5548, 0.5312, 0.6738], ["O", 0.8249, 0.2906, 0.5982], ["O", 0.8027, 0.8691, 0.314], ["O", 0.5295, 0.0692, 0.6381], ["O", 0.3018, 0.492, 0.6903], ["O", 0.7527, 0.2034, 0.3135], ["O", 0.6546, 0.6153, 0.8969], ["O", 0.8289, 0.6317, 0.6654], ["O", 0.4939, 0.3049, 0.5133], ["Si", 0.5416, 0.9781, 0.8528], ["O", 0.3543, 0.283, 0.7036], ["O", 0.5795, 0.5353, 0.3553], ["O", 0.3759, 0.4781, 0.1956], ["O", 0.3685, 0.5473, 0.9039], ["O", 0.1343, 0.3199, 0.3607], ["O", 0.3003, 0.3188, 0.8505], ["O", 0.5133, 0.3166, 0.8844], ["Si", 0.6521, 0.6616, 0.7818], ["Si", 0.1824, 0.4712, 0.3349], ["O", 0.9906, 0.4915, 0.8954], ["O", 0.7118, 0.779, 0.4019], ["O", 0.4398, 0.7853, 0.4406], ["Si", 0.8223, 0.5189, 0.4492], ["O", 0.6019, 0.7165, 0.2488], ["O", 0.5111, 0.5608, 0.8116], ["Si", 0.7305, 0.7782, 0.5438], ["Si", 0.6133, 0.6096, 0.4081], ["O", 0.1891, 0.1457, 0.776], ["Nb", 0.5913, 0.2128, 0.4873], ["O", 0.0636, 0.0028, 0.5934], ["O", 0.0907, 0.2533, 0.4495], ["O", 0.478, 0.0086, 0.3124], ["O", 0.9273, 0.7231, 0.8831], ["O", 0.5675, 0.142, 0.5535], ["Nb", 0.9334, 0.5695, 0.8541], ["O", 0.9476, 0.6385, 0.4795], ["O", 0.1121, 0.9119, 0.4672], ["O", 0.8144, 0.2409, 0.6829], ["Si", 0.3374, 0.1903, 0.7509], ["O", 0.7841, 0.8646, 0.5935], ["O", 0.9455, 0.1874, 0.8118], ["O", 0.8118, 0.8895, 0.9023], ["O", 0.0765, 0.7944, 0.5512], ["O", 0.619, 0.9214, 0.8175], ["O", 0.0213, 0.7617, 0.7313], ["O", 0.3332, 0.4117, 0.5214], ["O", 0.8639, 0.8088, 0.5114], ["O", 0.109, 0.166, 0.2306], ["Nb", 0.4643, 0.4812, 0.8742], ["O", 0.0969, 0.3258, 0.8881], ["O", 0.0697, 0.3986, 0.6434], ["O", 0.7307, 0.2454, 0.7824], ["O", 0.4496, 0.864, 0.8926], ["O", 0.6265, 0.6095, 0.5544], ["O", 0.3045, 0.0052, 0.5893], ["O", 0.5187, 0.4198, 0.2702], ["O", 0.9283, 0.9036, 0.6738], ["O", 0.8788, 0.4995, 0.3987], ["Si", 0.0068, 0.2158, 0.3991], ["O", 0.7487, 0.4424, 0.8393], ["O", 0.2715, 0.61, 0.3677], ["Si", 0.3867, 0.9527, 0.7621], ["Si", 0.3884, 0.4184, 0.6716], ["Si", 0.9676, 0.7792, 0.6794], ["O", 0.2526, 0.8034, 0.7734], ["Si", 0.9177, 0.2609, 0.6377], ["Nb", 0.52, 0.8984, 0.4945], ["Si", 0.4529, 0.0113, 0.5854], ["O", 0.7781, 0.7573, 0.8182], ["O", 0.4645, 0.5578, 0.4342], ["Si", 0.7354, 0.8708, 0.2617], ["O", 0.2188, 0.538, 0.456], ["Nb", 0.8633, 0.2157, 0.7573], ["O", 0.9251, 0.0481, 0.3868], ["Si", 0.2508, 0.9242, 0.4417], ["O", 0.3612, 0.3755, 0.6147], ["O", 0.1401, 0.6076, 0.707], ["O", 0.4731, 0.27, 0.7867], ["O", 0.4424, 0.874, 0.5598], ["O", 0.3371, 0.2829, 0.4246], ["Si", 0.1077, 0.6868, 0.7499], ["Si", 0.6262, 0.9049, 0.7594], ["O", 0.3452, 0.0523, 0.7328], ["Nb", 0.5869, 0.2601, 0.8372], ["Si", 0.5727, 0.4086, 0.3232], ["Nb", 0.4433, 0.5342, 0.2516], ["Nb", 0.8575, 0.3743, 0.3473], ["O", 0.6137, 0.7564, 0.7473], ["Nb", 0.4881, 0.4202, 0.5621], ["O", 0.2806, 0.4888, 0.2897], ["O", 0.8491, 0.9149, 0.2198], ["Si", 0.1436, 0.465, 0.695], ["O", 0.6556, 0.0734, 0.4751], ["O", 0.6364, 0.8265, 0.5138], ["O", 0.6676, 0.9719, 0.2661], ["O", 0.448, 0.0221, 0.8156], ["O", 0.6668, 0.3678, 0.6901], ["Si", 0.7934, 0.7507, 0.8765], ["Si", 0.6363, 0.0377, 0.3133], ["O", 0.6625, 0.966, 0.3606], ["O", 0.0534, 0.352, 0.7357], ["O", 0.7044, 0.573, 0.7501], ["O", 0.775, 0.0246, 0.7386], ["O", 0.8945, 0.2702, 0.3949], ["O", 0.4496, 0.2554, 0.3425], ["H", 0.939, 0.0015, 0.2228], ["H", 0.4601, 0.0852, 0.3167], ["H", 0.1636, 0.2383, 0.2074], ["H", 0.1374, 0.2112, 0.2613], ["H", 0.1881, 0.4049, 0.8979], ["H", 0.9072, 0.9683, 0.8971], ["H", 0.4321, 0.7685, 0.8926], ["H", 0.0331, 0.3641, 0.8891]]}, "structure_after_r2scan": {"lattice_angstrom": [[11.0, 0.0, 0.0], [-5.5, 9.526, 0.0], [0.0, 0.0, 27.905]], "sites_fractional": [["Mo", 0.1857, 0.6384, 0.0546], ["S", 0.8523, 0.3053, 0.9981], ["S", 0.8527, 0.3049, 0.1102], ["Mo", 0.3527, 0.9722, 0.0542], ["S", 0.0197, 0.6392, 0.9987], ["S", 0.0191, 0.6382, 0.1107], ["Mo", 0.186, 0.1387, 0.0534], ["S", 0.8539, 0.8043, 0.9991], ["S", 0.8528, 0.8052, 0.1106], ["Mo", 0.3531, 0.4728, 0.054], ["S", 0.0181, 0.1377, 0.9979], ["S", 0.02, 0.1387, 0.1099], ["Mo", 0.5199, 0.8063, 0.0543], ["S", 0.1855, 0.4725, 0.9984], ["S", 0.1856, 0.4711, 0.11], ["Mo", 0.5195, 0.3052, 0.0536], ["S", 0.1857, 0.971, 0.998], ["S", 0.1869, 0.9738, 0.1102], ["Mo", 0.6868, 0.6387, 0.0545], ["S", 0.3533, 0.3069, 0.9974], ["S", 0.3526, 0.3049, 0.1093], ["Mo", 0.8525, 0.9714, 0.0543], ["S", 0.5213, 0.6404, 0.9987], ["S", 0.5204, 0.64, 0.1097], ["Mo", 0.686, 0.1386, 0.0541], ["S", 0.3518, 0.8046, 0.9987], ["S", 0.353, 0.8058, 0.1104], ["Mo", 0.8529, 0.4718, 0.0544], ["S", 0.5192, 0.138, 0.9978], ["S", 0.5194, 0.1392, 0.1099], ["Mo", 0.02, 0.8055, 0.0548], ["S", 0.6872, 0.4724, 0.9981], ["S", 0.6853, 0.4709, 0.1102], ["Mo", 0.019, 0.305, 0.054], ["S", 0.6862, 0.9722, 0.9982], ["S", 0.6863, 0.9724, 0.1103], ["Si", 0.9946, 0.7981, 0.5025], ["O", 0.5411, 0.2311, 0.4238], ["O", 0.7205, 0.4299, 0.3206], ["Si", 0.2758, 0.6826, 0.4213], ["O", 0.6032, 0.3735, 0.5989], ["O", 0.385, 0.995, 0.4795], ["O", 0.6268, 0.1329, 0.8727], ["O", 0.0194, 0.5768, 0.7931], ["Nb", 0.113, 0.1857, 0.8332], ["Nb", 0.6628, 0.2625, 0.6336], ["O", 0.7568, 0.3851, 0.4848], ["O", 0.4952, 0.9206, 0.7343], ["Nb", 0.2825, 0.4132, 0.4582], ["Si", 0.7783, 0.9239, 0.3682], ["O", 0.2853, 0.0428, 0.3987], ["O", 0.925, 0.1235, 0.6303], ["O", 0.6875, 0.5563, 0.4416], ["Si", 0.9185, 0.9753, 0.6246], ["Si", 0.3985, 0.2085, 0.3973], ["O", 0.0908, 0.8158, 0.6436], ["Si", 0.1311, 0.9066, 0.5951], ["Si", 0.6819, 0.5238, 0.6934], ["O", 0.0284, 0.4667, 0.3186], ["O", 0.2028, 0.7786, 0.4244], ["O", 0.0637, 0.041, 0.8689], ["O", 0.5493, 0.5307, 0.6711], ["O", 0.8188, 0.2851, 0.5956], ["O", 0.7975, 0.8786, 0.3146], ["O", 0.5233, 0.0698, 0.6389], ["O", 0.2967, 0.4909, 0.6884], ["O", 0.7398, 0.2053, 0.3166], ["O", 0.6518, 0.6114, 0.8951], ["O", 0.8233, 0.6312, 0.6642], ["O", 0.4819, 0.302, 0.5139], ["Si", 0.538, 0.9759, 0.851], ["O", 0.351, 0.2817, 0.702], ["O", 0.5791, 0.546, 0.3545], ["O", 0.3673, 0.4835, 0.196], ["O", 0.3651, 0.5436, 0.9027], ["O", 0.1377, 0.335, 0.3642], ["O", 0.297, 0.3146, 0.8497], ["O", 0.5101, 0.3121, 0.883], ["Si", 0.6468, 0.6592, 0.7815], ["Si", 0.1786, 0.4808, 0.3353], ["O", 0.9777, 0.4788, 0.8938], ["O", 0.7155, 0.7864, 0.403], ["O", 0.435, 0.794, 0.441], ["Si", 0.8142, 0.5244, 0.4501], ["O", 0.5975, 0.7232, 0.2493], ["O", 0.5057, 0.5588, 0.8108], ["Si", 0.7254, 0.7824, 0.5448], ["Si", 0.6097, 0.6173, 0.4077], ["O", 0.1841, 0.1446, 0.7738], ["Nb", 0.5861, 0.2188, 0.4883], ["O", 0.0572, 0.0026, 0.5946], ["O", 0.0883, 0.2605, 0.4511], ["O", 0.4676, 0.0071, 0.3259], ["O", 0.9254, 0.7202, 0.882], ["O", 0.5615, 0.147, 0.5556], ["Nb", 0.9278, 0.5646, 0.8533], ["O", 0.9421, 0.6487, 0.4781], ["O", 0.1107, 0.9233, 0.4696], ["O", 0.8089, 0.2453, 0.6808], ["Si", 0.333, 0.1882, 0.7496], ["O", 0.7778, 0.867, 0.5949], ["O", 0.9405, 0.184, 0.8099], ["O", 0.8067, 0.8859, 0.9007], ["O", 0.0707, 0.796, 0.5516], ["O", 0.6192, 0.924, 0.8152], ["O", 0.0132, 0.7563, 0.7315], ["O", 0.3355, 0.4247, 0.5207], ["O", 0.8604, 0.8166, 0.5127], ["O", 0.0874, 0.1848, 0.2345], ["Nb", 0.4616, 0.4781, 0.8739], ["O", 0.0926, 0.3215, 0.8865], ["O", 0.0647, 0.4022, 0.6413], ["O", 0.7277, 0.2458, 0.7808], ["O", 0.4406, 0.8583, 0.8885], ["O", 0.6238, 0.6137, 0.5544], ["O", 0.2978, 0.0068, 0.59], ["O", 0.5122, 0.4244, 0.2697], ["O", 0.9228, 0.9024, 0.675], ["O", 0.8689, 0.4994, 0.4001], ["Si", 0.0059, 0.2252, 0.4002], ["O", 0.7432, 0.4431, 0.8365], ["O", 0.2629, 0.6226, 0.3675], ["Si", 0.3814, 0.9503, 0.7606], ["Si", 0.3831, 0.4164, 0.6704], ["Si", 0.9614, 0.7772, 0.68], ["O", 0.2466, 0.8019, 0.7725], ["Si", 0.9135, 0.2628, 0.6363], ["Nb", 0.5165, 0.9043, 0.4952], ["Si", 0.4464, 0.0135, 0.5863], ["O", 0.7753, 0.7538, 0.817], ["O", 0.4591, 0.569, 0.432], ["Si", 0.726, 0.8791, 0.2627], ["O", 0.2139, 0.5465, 0.4557], ["Nb", 0.8598, 0.2142, 0.7565], ["O", 0.9271, 0.0576, 0.387], ["Si", 0.2484, 0.9356, 0.4434], ["O", 0.3541, 0.3715, 0.6135], ["O", 0.1359, 0.6074, 0.7058], ["O", 0.4685, 0.2678, 0.7851], ["O", 0.4365, 0.8779, 0.5596], ["O", 0.3398, 0.294, 0.4263], ["Si", 0.1019, 0.6829, 0.7499], ["Si", 0.6224, 0.9041, 0.7573], ["O", 0.3398, 0.0496, 0.731], ["Nb", 0.5835, 0.2579, 0.8356], ["Si", 0.569, 0.4175, 0.3225], ["Nb", 0.4382, 0.5408, 0.2512], ["Nb", 0.8508, 0.3785, 0.3478], ["O", 0.6117, 0.7557, 0.7462], ["Nb", 0.4855, 0.4236, 0.5626], ["O", 0.2811, 0.5005, 0.2916], ["O", 0.8397, 0.9327, 0.2208], ["Si", 0.1387, 0.465, 0.6932], ["O", 0.6533, 0.081, 0.4779], ["O", 0.6314, 0.8312, 0.5147], ["O", 0.6498, 0.9721, 0.2707], ["O", 0.4447, 0.0206, 0.8136], ["O", 0.6607, 0.3668, 0.6879], ["Si", 0.7917, 0.7476, 0.8756], ["Si", 0.6262, 0.0389, 0.3188], ["O", 0.6607, 0.972, 0.3654], ["O", 0.0485, 0.3495, 0.7331], ["O", 0.6961, 0.5696, 0.7486], ["O", 0.7683, 0.0252, 0.7348], ["O", 0.8922, 0.2771, 0.3956], ["O", 0.4459, 0.2665, 0.3434], ["H", 0.9295, 0.0199, 0.224], ["H", 0.4362, 0.0628, 0.3092], ["H", 0.1426, 0.2334, 0.2067], ["H", 0.1534, 0.1903, 0.2582], ["H", 0.1832, 0.3998, 0.8975], ["H", 0.9014, 0.966, 0.8971], ["H", 0.4289, 0.7653, 0.8914], ["H", 0.0266, 0.3574, 0.8885]]}, "definitions": "The barrier for holes is the channel's valence edge less the insulator's, and that for electrons is the insulator's conduction edge less the channel's. By our own rule, the glass's valence edge passes over one filled level for every 20 anions, which in oxides usually puts it 0.2 to 0.7 eV under the highest, and with nitrogen can put it further. Its conduction edge passes over up to as many empty levels that are spread over fewer than ten atoms.", "run_times": ["r²SCAN and HSE06 on the channel in our DFT code, 2 runs (3 to 12 atoms): 8 to 30 s each on 16 vCPUs (AMD EPYC, Intel Xeon).", "melt, quench and vibrations of the glass with PET-MAD, 6 runs (107 atoms): 1,964 to 2,079 s each on 4 vCPUs (AMD EPYC).", "r²SCAN relaxation of the glass in our DFT code, 6 runs (107 atoms): 195 to 845 s each on 16 vCPUs (AMD EPYC).", "levels of the glass in our DFT code, once with HSE06 and twice with dielectric-dependent PBE0, 6 runs (107 atoms): 280 to 565 s each on 16 vCPUs (AMD EPYC, Intel Xeon).", "melt and quench of the film with PET-MAD, 16 runs (138 atoms): 1,981 to 4,602 s each on 4 vCPUs (AMD EPYC).", "relaxation of the sheet on the film with PET-MAD and D3, 16 runs (174 atoms): 492 to 724 s each on 4 vCPUs (AMD EPYC).", "r²SCAN+rVV10 relaxation of the stack in our DFT code, 16 runs (174 atoms): 58 to 160 s each on 16 vCPUs (AMD EPYC)."]}